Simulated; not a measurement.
{"formula": "MgCd3O4", "space_group": "P-43m", "property": "surface energy and band edges", "of": {"face": "(2 1 0)", "termination": "half a plane of MgCd, with O at 0.51 Å beneath it as cut"}, "method": {"name": "r²SCAN on a slab, with HSE06 for the band edges that are marked so", "program": "dft", "known_error": "In our tests on ten faces, ionisation energies were on average 0.4 eV off in HSE06 and 0.8 in r²SCAN, and up to 1.1 and 1.7 too low (MgO), and seven faces' affinities 0.3 and 0.4 eV off on average, and up to 0.9 and 1.2; the surface energy is untested."}, "notes": ["The band edges are the crystal's own, and leave out the face's states in the gap.", "The cut leaves half of one plane on each side, and a face that ends in a whole plane can have very different values.", "The cut breaks 11.0 Cd–O (2.20 Å) and 3.7 Mg–O (1.98 Å) bonds per nm², for the two new faces together.", "The slab is bare and stoichiometric. A learned potential (PET-OMat) chose its cut and starting positions, from which r²SCAN relaxed it, with its middle held. A reconstruction may have been missed.", "The remaining notes are on the crystal's structure and ground state.", "The gap of an oxide of Zn, Cd, In or tetravalent Sn in r²SCAN is often half the real one."], "caution": "Some of these results are doubtful; see the notes after them.", "values": {"surface_energy_J_per_m2": 1.35, "ionisation_energy_eV": 5.62, "electron_affinity_eV": 4.76, "ionisation_energy_hse06_eV": 6.24, "electron_affinity_hse06_eV": 4.41, "gap_at_face_eV": 0.57, "filled_surface_states_above_valence_top_eV": 0.29, "tensile_surface_stress_averaged_over_directions_N_per_m": 0.3, "outer_atoms_move_out_from_slab_middle_A": {"Mg": -0.35, "Cd": -0.21}}, "structure": {"cell": {"a": 4.938}, "sites": [["Mg", "1a", 0, 0, 0], ["Cd", "3c", 0, 0.5, 0.5], ["O", "4e", 0.2315, 0.2315, 0.2315]], "relaxed_in": "r²SCAN", "starting_structure": "a calculated one from the Alexandria database", "slab": {"atoms": 128, "thickness_A": 17.7, "surface_cell": {"a": 9.88, "b": 11.04, "gamma": 90.0}}}, "ground_state": {"method": "r²SCAN", "program": "dft", "energy_above_hull_meV_per_atom": 110, "magnetic_order": "none"}, "notes_on_the_results": {"notes": ["Relaxing forms new Mg–O bonds of 1.93 Å in place of severed ones.", "It moves Mg atoms by up to 1.4 Å, so the values are of a face that has rearranged, and may no longer end as it was cut.", "Another cut of this face gives 1.34 J/m², as the mean of its two sides.", "The remaining notes are on the crystal's structure and ground state.", "Another structure of this formula, one built by analogy with a form of CaCd₃O₄, in space group Cmmm, lies 49 meV per atom below the crystal."]}, "run_times": {"this_property": ["The learned potential PET-OMat, first guess at the structure, which DFT may not use (8 atoms): 8 s on 4 vCPUs (Intel Xeon).", "The learned potential PET-OMat, screening and relaxations of candidate slabs, 4 runs (at most 128 atoms): from 55 s to 5.2 min (both of those: 1 face) on 16 vCPUs (AMD EPYC), summing to 13 min.", "r²SCAN single point, 13 runs: from 18 s (40 atoms, 8 k-points, cell with vacuum) to 1.9 min (72 atoms, 56 k-points, cell with vacuum) on 16 vCPUs (AMD EPYC), summing to 11 min.", "r²SCAN single point, 6 runs: from 9 s (8 atoms, 252 k-points) to 2.3 min (8 atoms, 1,848 k-points) on 4 vCPUs (AMD EPYC), summing to 4.0 min.", "r²SCAN single point, 2 runs (8 atoms): 9 s (300 k-points) and 24 s (340 k-points) on 4 vCPUs (Intel Xeon 6975P-C).", "r²SCAN single point (24 atoms, 30 k-points, cell with vacuum): 12 s on 16 vCPUs (AMD EPYC).", "r²SCAN relaxation in a fixed cell (24 atoms, 20 k-points, cell with vacuum, 4 steps): 4.1 min on 4 vCPUs (AMD EPYC 7571).", "r²SCAN relaxation in a fixed cell, 7 runs (cell with vacuum): from 13 s (24 atoms, 25 k-points, 4 steps) to 2.1 min (128 atoms, 6 k-points, 5 steps) on 16 vCPUs (AMD EPYC), summing to 5.7 min.", "r²SCAN single point with band energies, 4 runs (cell with vacuum): from 33 s (40 atoms, 36 k-points, bands at 20 k-points) to 3.8 min (128 atoms, 9 k-points, bands at 12 k-points) on 16 vCPUs (AMD EPYC), summing to 7.1 min.", "r²SCAN single point with band energies, 2 runs (8 atoms, bands at 1 k-point): 6 s (128 k-points) and 6 s (256 k-points) on 4 vCPUs (AMD EPYC).", "HSE06 single point (8 atoms, 128 k-points): 13 s on 16 vCPUs (AMD EPYC).", "HSE06 single point with band energies (8 atoms, 128 k-points, bands at 1 k-point): 17 s on 16 vCPUs (AMD EPYC).", "HSE06 single point, 4 runs (cell with vacuum): from 48 s (24 atoms, 12 k-points) to 3.7 min (80 atoms, 4 k-points) on 16 vCPUs (AMD EPYC), summing to 7.7 min.", "Together these used 13 vCPU-hours.", "These runs were for 5 cuts of its faces together."]}}